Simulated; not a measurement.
{"formula": "Tm", "space_group": "P6_3/mmc", "property": "the elastic constants, and the bulk, shear and Young's moduli", "method": {"name": "small strains, starting from the crystal as relaxed in r²SCAN", "program": "our DFT code", "run_in": "r²SCAN", "as_run": ["Our DFT code strained the relaxed crystal, in r²SCAN."], "in_general": "The cell is strained slightly along each independent direction, its atoms are relaxed, and the elastic constants are read from the stresses, in the ground state's own method and magnetic order. The moduli are Hill's means for a dense polycrystal at 0 K. They say how a perfect crystal gives at first, and nothing of when it yields or breaks. Our DFT code, VASP or ABINIT gives the forces and stresses, and our own scripts fit the constants to them. Outside our DFT code they also relax the atoms, and they correct VASP's stress for its cutoff.", "caveats": ["Our PAW files hold the 4f electrons of Tm in the core, as those of a trivalent ion, so its 4f moments and levels are left out unless a method treats that shell by name."]}, "notes": ["Our DFT code strained the relaxed crystal, in r²SCAN."], "structure": {"cell": {"a": 3.526, "c": 5.663}, "sites": [["Tm", "2c", "1/3", "2/3", 0.25]], "relaxed_in": "r²SCAN", "starting_structure": "a measured one from the Crystallography Open Database"}, "values": {"bulk_modulus_in_GPa": 46, "shear_modulus_in_GPa": 33, "Young's_modulus_in_GPa": 80}, "notes_on_the_results": {"notes": ["Elastic constants in GPa (atoms relaxed under strains of about 2%, x along a and y in the plane of a and b): C₁₁ = 93.7, C₁₂ = 32.3, C₁₃ = 17.9, C₃₃ = 90.0, C₄₄ = 33.1.", "A polycrystal, by Hill's mean: bulk modulus 45.8 GPa, shear modulus 33.2 GPa, Young's modulus 80.2 GPa, Poisson's ratio 0.21."]}, "run_times": {"this_calculation": ["Our DFT code, r²SCAN relaxation in a fixed cell for the elastic constants, 5 runs (2 atoms, 7,935 k-points, spin-polarised): from 12 s (1 step) to 3.5 min (3 steps) on 16 vCPUs, summing to 6.6 min."]}}